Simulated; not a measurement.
{"formula": "GdCdSn2", "space_group": "P4/mmm", "property": "Mössbauer parameters", "of": {"nucleus": "119Sn"}, "method": {"name": "r²SCAN", "program": "dft", "known_error": "In our tests its isomer shifts missed 27 measured ones by 0.12 mm/s on average, and its splittings were typically a quarter off, and too large for tin(II)."}, "notes": ["The parameters are for atoms at rest. Velocities are for the γ ray of 23.87 keV. The splitting has the sign of eQVzz, for the excited level's tabulated quadrupole moment Q of −132 mb (Stone, IAEA, INDC(NDS)-0833, 2021).", "The hyperfine field rests on the calculated magnetic order, leaves out its orbital and dipolar parts, and isn't given as a value. At Sb in Pd₂MnSb it was 15% too large (Phys. Rev. C 13, OSTI 7362589).", "The isomer shift is against CaSnO₃ or SnO₂, from the density at the nucleus by a straight line that is fitted to the measured shifts of 27 sites. How well it ranks similar crystals hasn't been tested.", "Spin–orbit coupling is left out, which can move the gradients at and beside Gd and Sn. In our tests it moved some heavy elements' by next to nothing, and Bi's in Bi₂Se₃ by over half.", "The gradients are those of the magnetic state, whose order, uneven filling of the orbitals or slight distortion can give a site a gradient or an asymmetry that the structure's symmetry forbids.", "The remaining notes are on the crystal's structure and ground state.", "r²SCAN can choose the wrong magnetic order in a metal."], "structure": {"cell": {"a": 4.755, "c": 4.422}, "sites": [["Gd", "1a", 0, 0, 0], ["Cd", "1c", 0.5, 0.5, 0], ["Sn", "2e", 0, 0.5, 0.5]], "relaxed_in": "r²SCAN", "starting_structure": "a calculated one, made by putting other elements into a structure from the Materials Project or the Crystallography Open Database and relaxing it with the learned potential PET-OMat"}, "values": {"sites": {"Sn": {"isomer_shift_mm_per_s": 2.35, "quadrupole_splitting_mm_per_s": -1.64, "Vzz_1e21_V_per_m2": 19.2, "asymmetry": 0.43, "Vzz_axis": "at right angles to c", "contact_hyperfine_field_T": null}}}, "ground_state": {"method": "r²SCAN", "program": "dft", "energy_above_hull_meV_per_atom": 0, "magnetic_order": "antiferromagnetic"}, "notes_on_the_results": {"notes": ["At Sn the calculation gives a contact hyperfine field of zero.", "By Löwdin's projections, Sn's valence shell holds 1.54 s and 2.90 p electrons, of which the p orbital along the axis of Vzz holds 0.85 electrons, and the two across it 1.03 each on average. These counts move charge from anions to cations, so they compare only between sites with like neighbours, and to about 0.03 electron. In our tests an imbalance of under 0.2 electron followed the gradient poorly. In a few test crystals an s electron was worth about +3.6 mm/s of shift, and a p electron −0.4."]}, "run_times": {"this_property": ["r²SCAN single point with electric field gradients, 2 runs (8 atoms, spin-polarised): 20 s (900 k-points) and 43 s (1,944 k-points) on 16 vCPUs (Intel Xeon).", "r²SCAN single point (8 atoms, 432 k-points, spin-polarised): 64 s on 4 vCPUs (Intel Xeon).", "Together these used 21 vCPU-minutes."]}}